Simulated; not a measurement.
{"formula": "Zr4SnSiC2", "space_group": "P-6m2", "property": "Mössbauer parameters", "of": {"nucleus": "119Sn"}, "method": {"name": "r²SCAN", "program": "dft", "known_error": "In our tests its isomer shifts missed 27 measured ones by 0.12 mm/s on average, and its splittings were typically a quarter off, and too large for tin(II)."}, "notes": ["The parameters are for atoms at rest. Velocities are for the γ ray of 23.87 keV. The splitting has the sign of eQVzz, for the excited level's tabulated quadrupole moment Q of −132 mb (Stone, IAEA, INDC(NDS)-0833, 2021).", "The isomer shift is against CaSnO₃ or SnO₂, from the density at the nucleus by a straight line that is fitted to the measured shifts of 27 sites. How well it ranks similar crystals hasn't been tested.", "Spin–orbit coupling is left out, which can move the gradients at and beside Sn. In our tests it moved some heavy elements' by next to nothing, and Bi's in Bi₂Se₃ by over half."], "structure": {"cell": {"a": 3.352, "c": 14.093}, "sites": [["Zr", "2g", 0, 0, 0.3524], ["Zr", "2h", "1/3", "2/3", 0.1723], ["Sn", "1a", 0, 0, 0], ["Si", "1d", "1/3", "2/3", 0.5], ["C", "2i", "2/3", "1/3", 0.2611]], "relaxed_in": "r²SCAN", "starting_structure": "a calculated one from the Open Quantum Materials Database"}, "values": {"sites": {"Sn": {"isomer_shift_mm_per_s": 2.07, "quadrupole_splitting_mm_per_s": 2.64, "Vzz_1e21_V_per_m2": -31.9, "asymmetry": 0, "Vzz_axis": "along c"}}}, "ground_state": {"method": "r²SCAN", "program": "dft", "energy_above_hull_meV_per_atom": 101, "magnetic_order": "none"}, "notes_on_the_results": {"notes": ["By Löwdin's projections, Sn's valence shell holds 1.45 s and 2.86 p electrons, of which the p orbital along the axis of Vzz holds 1.22 electrons, and the two across it 0.82 each on average. These counts move charge from anions to cations, so they compare only between sites with like neighbours, and to about 0.03 electron. In our tests such counts followed large changes of a gradient, but not always those of about 10%. In a few test crystals an s electron was worth about +3.6 mm/s of shift, and a p electron −0.4."]}, "run_times": {"this_property": ["r²SCAN single point with electric field gradients (8 atoms, 3,456 k-points): 18 s on 16 vCPUs (Intel Xeon).", "r²SCAN single point with electric field gradients (8 atoms, 1,805 k-points): 31 s on 4 vCPUs (Intel Xeon).", "r²SCAN single point (8 atoms, 900 k-points): 29 s on 4 vCPUs (Intel Xeon).", "Together these used 8.8 vCPU-minutes."]}}